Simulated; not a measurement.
{"formula": "Li3Tl", "space_group": "Fm-3m", "property": "plasma frequency and Fermi velocity", "method": {"name": "r²SCAN", "program": "The DFT code and BoltzTraP2 26.3.1", "known_error": "In our tests on 28 metals, its plasma frequencies missed the measured ones by 13% in the median and were mostly too high, most of all in the magnets Fe and FeSn, at 1.7 and 2.6 times the measured."}, "notes": ["BoltzTraP2 interpolated the bands from 104 irreducible k-points. The sums over the Fermi surface are at 300 K, without spin–orbit coupling. The plasma frequency is Drude's, unscreened. All electrons are taken to have one mean free path λ, which isn't calculated. Correlations that make electrons heavier are left out."], "structure": {"cell": {"a": 6.64}, "sites": [["Li", "4a", 0, 0, 0], ["Li", "8c", 0.25, 0.25, 0.25], ["Tl", "4b", 0.5, 0.5, 0.5]], "relaxed_in": "r²SCAN", "starting_structure": "a measured one from the Crystallography Open Database"}, "values": {"plasma_frequency_eV": 6.76, "rms_fermi_velocity_1e5_m_per_s": 9.42, "resistivity_times_mean_free_path_1e-16_ohm_m2": 10.3}, "ground_state": {"method": "r²SCAN", "program": "dft", "energy_above_hull_meV_per_atom": 0, "magnetic_order": "none"}, "notes_on_the_results": {"notes": ["On their own k-mesh, these sums have 0.36 states per eV and atom at the Fermi level."]}, "run_times": {"this_property": ["r²SCAN single point with band energies, 3 runs (4 atoms, 9×9×9 k-mesh): from 5 s (bands at 45 k-points) to 9 s (bands at 320 k-points) on 4 vCPUs (AMD EPYC), summing to 19 s.", "BoltzTraP2, band interpolation and Boltzmann transport, 2 runs (4 atoms, 3 bands): 9 s (45 irreducible k-points) and 9 s (104 irreducible k-points) on 4 vCPUs (Intel Xeon).", "Together these used 2.5 vCPU-minutes."]}}